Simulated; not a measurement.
{"formula": "NaP5", "space_group": "Pnma", "property": "phonon spectrum", "method": {"name": "harmonic phonons by finite displacements in r²SCAN", "program": "Our DFT code for the forces and phonopy 4.13 for the interpolation, with our own scripts for the force constants and sums", "known_error": "In our tests of r²SCAN, 11 of 136 crystals with a measured structure had an imaginary mode, and in 7 crystals whose lowest mode was at 20i to 73i cm⁻¹, VASP's lay within 9 cm⁻¹ of it."}, "notes": ["The LO–TO splitting is from Born charges and ε∞ found by perturbation theory in our DFT code with r²SCAN.", "The zone's boundary is listed only where a wave doubles the cell.", "A negative frequency is an imaginary one.", "Wavevectors q are in the reciprocal axes of the conventional cell.", "The remaining notes are on the crystal's structure and ground state.", "The measured crystal that matches it was made under high pressure, and may be only metastable at normal pressure.", "The gap in r²SCAN is typically 20 to 30% too narrow, by our tests."], "caution": "Some of these results are doubtful; see the notes after them.", "values": {"has_imaginary_modes": null, "highest_frequency_cm-1": 497, "optical_frequencies_at_gamma_cm-1": [-14, -9, 73, 74, 75, 85, 86, 88, 101, 104, 106, 110, 120, 129, 130, 135, 136, 147, 150, 150, 151, 156, 159, 163, 168, 171, 188, 188, 195, 195, 195, 203, 220, 221, 235, 237, 248, 262, 268, 279, 281, 389, 390, 391, 391, 394, 407, 412, 413, 421, 422, 425, 426, 426, 429, 432, 432, 439, 440, 448, 448, 462, 464, 465, 473, 480, 485, 489, 497], "frequencies_at_zone_boundary_cm-1": {"q = (1/2, 0, 0)": [-8, -8, 44, 44, 50, 50, 74, 74, 76, 76, 101, 101, 111, 111, 121, 121, 131, 131, 133, 133, 140, 140, 149, 149, 151, 151, 166, 166, 169, 169, 190, 190, 200, 200, 220, 220, 236, 236, 246, 246, 259, 259, 281, 281, 389, 389, 390, 390, 404, 404, 413, 413, 419, 419, 423, 423, 429, 429, 433, 433, 440, 440, 447, 447, 463, 463, 468, 468, 483, 483, 495, 495], "q = (0, 0, 1/2)": [13, 13, 52, 52, 61, 61, 75, 75, 77, 77, 101, 101, 105, 105, 115, 115, 123, 123, 139, 139, 140, 140, 161, 161, 165, 165, 169, 169, 177, 177, 185, 185, 200, 200, 210, 210, 237, 237, 239, 239, 257, 257, 284, 284, 386, 386, 390, 390, 405, 405, 413, 413, 421, 421, 424, 424, 429, 429, 433, 433, 443, 443, 452, 452, 458, 458, 463, 463, 486, 486, 495, 495], "q = (1/2, 0, 1/2)": [15, 15, 50, 50, 51, 51, 75, 75, 97, 97, 99, 99, 106, 106, 108, 108, 131, 131, 136, 136, 145, 145, 150, 150, 162, 162, 164, 164, 168, 168, 194, 194, 200, 200, 220, 220, 236, 236, 237, 237, 261, 261, 281, 281, 389, 389, 390, 390, 399, 399, 413, 413, 424, 424, 425, 425, 428, 428, 433, 433, 445, 445, 450, 450, 457, 457, 464, 464, 487, 487, 494, 494], "q = (0, 1/2, 0)": [54, 54, 65, 65, 65, 65, 76, 76, 95, 95, 101, 101, 115, 115, 131, 131, 131, 131, 142, 142, 144, 144, 153, 153, 159, 159, 180, 180, 195, 195, 208, 208, 210, 210, 211, 211, 229, 229, 251, 251, 260, 260, 262, 262, 380, 380, 388, 388, 398, 398, 403, 403, 411, 411, 414, 414, 423, 423, 428, 428, 446, 446, 447, 447, 457, 457, 458, 458, 470, 470, 473, 473], "q = (0, 1/2, 1/2)": [58, 58, 58, 58, 71, 71, 77, 77, 97, 97, 108, 108, 121, 121, 123, 123, 133, 133, 138, 138, 148, 148, 155, 155, 168, 168, 173, 173, 200, 200, 205, 205, 206, 206, 210, 210, 239, 239, 240, 240, 255, 255, 269, 269, 379, 379, 386, 386, 400, 400, 404, 404, 411, 411, 415, 415, 425, 425, 426, 426, 446, 446, 447, 447, 458, 458, 461, 461, 469, 469, 472, 472], "q = (1/2, 1/2, 1/2)": [58, 58, 58, 58, 86, 86, 86, 86, 99, 99, 99, 99, 116, 116, 116, 116, 138, 138, 138, 138, 151, 151, 151, 151, 164, 164, 164, 164, 204, 204, 204, 204, 212, 212, 212, 212, 242, 242, 242, 242, 260, 260, 260, 260, 383, 383, 383, 383, 401, 401, 401, 401, 413, 413, 413, 413, 426, 426, 426, 426, 447, 447, 447, 447, 458, 458, 458, 458, 472, 472, 472, 472], "q = (1/2, 1/2, 0)": [59, 59, 59, 59, 75, 75, 75, 75, 90, 90, 90, 90, 131, 131, 131, 131, 138, 138, 138, 138, 148, 148, 148, 148, 158, 158, 158, 158, 202, 202, 202, 202, 217, 217, 217, 217, 240, 240, 240, 240, 261, 261, 261, 261, 384, 384, 384, 384, 401, 401, 401, 401, 413, 413, 413, 413, 425, 425, 425, 425, 446, 446, 446, 446, 459, 459, 459, 459, 471, 471, 471, 471]}, "dispersion_cm-1": {"(ζ, 0, 0)": {"ζ = 0": [-14, -9, 0, 0, 0, 73, 74, 75, 85, 86, 89, 101, 104, 106, 110, 120, 130, 131, 135, 136, 147, 150, 150, 151, 156, 159, 163, 170, 171, 188, 188, 195, 195, 195, 203, 220, 223, 235, 237, 248, 266, 268, 279, 281, 389, 390, 391, 391, 394, 407, 412, 413, 421, 422, 426, 426, 426, 429, 432, 432, 439, 440, 448, 448, 462, 464, 465, 473, 483, 485, 489, 497], "ζ = 1/4*": [-11, -8, 23, 26, 43, 66, 66, 74, 75, 86, 101, 103, 106, 108, 114, 121, 129, 129, 134, 139, 140, 141, 147, 155, 157, 160, 167, 168, 169, 170, 189, 191, 196, 202, 209, 223, 232, 235, 237, 248, 263, 265, 280, 281, 388, 390, 390, 391, 397, 408, 412, 413, 419, 422, 423, 424, 428, 430, 432, 433, 440, 440, 447, 448, 463, 464, 464, 472, 483, 483, 492, 496], "ζ = 1/2": [-8, -8, 44, 44, 50, 50, 74, 74, 76, 76, 101, 101, 111, 111, 121, 121, 131, 131, 133, 133, 140, 140, 149, 149, 151, 151, 166, 166, 169, 169, 190, 190, 200, 200, 220, 220, 236, 236, 246, 246, 259, 259, 281, 281, 389, 389, 390, 390, 404, 404, 413, 413, 419, 419, 423, 423, 429, 429, 433, 433, 440, 440, 447, 447, 463, 463, 468, 468, 483, 483, 495, 495]}, "(0, ζ, 0)": {"ζ = 0": [-9, 0, 0, 0, 51, 73, 74, 75, 85, 86, 88, 101, 106, 106, 110, 120, 129, 131, 135, 136, 147, 150, 150, 151, 156, 159, 163, 168, 173, 188, 188, 195, 195, 196, 203, 220, 221, 235, 237, 248, 261, 268, 279, 281, 389, 390, 391, 391, 394, 407, 413, 413, 421, 422, 425, 426, 426, 430, 432, 432, 439, 440, 448, 448, 462, 464, 465, 473, 480, 485, 489, 497], "ζ = 1/4*": [28, 34, 41, 54, 70, 71, 79, 84, 89, 93, 93, 105, 114, 119, 121, 122, 131, 134, 135, 142, 146, 147, 155, 159, 160, 161, 162, 170, 175, 181, 186, 187, 200, 205, 213, 221, 226, 234, 244, 248, 259, 264, 276, 278, 380, 387, 387, 389, 400, 403, 408, 410, 415, 417, 420, 421, 422, 427, 430, 430, 440, 441, 451, 453, 462, 462, 465, 466, 468, 474, 479, 488], "ζ = 1/2": [54, 54, 65, 65, 65, 65, 76, 76, 95, 95, 101, 101, 115, 115, 131, 131, 131, 131, 142, 142, 144, 144, 153, 153, 159, 159, 180, 180, 195, 195, 208, 208, 210, 210, 211, 211, 229, 229, 251, 251, 260, 260, 262, 262, 380, 380, 388, 388, 398, 398, 403, 403, 411, 411, 414, 414, 423, 423, 428, 428, 446, 446, 447, 447, 457, 457, 458, 458, 470, 470, 473, 473]}, "(0, 0, ζ)": {"ζ = 0": [-14, -9, 0, 0, 0, 73, 74, 75, 85, 86, 88, 101, 104, 106, 110, 120, 129, 135, 135, 136, 147, 150, 150, 151, 156, 159, 168, 171, 172, 188, 188, 195, 195, 198, 203, 220, 221, 235, 237, 248, 261, 268, 279, 281, 389, 390, 391, 391, 394, 407, 412, 413, 421, 422, 425, 426, 426, 429, 432, 432, 439, 445, 448, 448, 462, 464, 465, 473, 480, 485, 489, 497], "ζ = 1/4*": [-5, 8, 29, 35, 49, 65, 74, 75, 77, 84, 91, 100, 105, 108, 117, 122, 122, 125, 132, 141, 144, 147, 154, 157, 159, 164, 170, 171, 172, 181, 188, 193, 197, 200, 202, 215, 232, 236, 237, 244, 257, 265, 282, 282, 388, 388, 390, 391, 399, 408, 413, 413, 419, 422, 424, 425, 427, 429, 432, 433, 441, 446, 446, 451, 458, 464, 464, 467, 482, 488, 490, 497], "ζ = 1/2": [13, 13, 52, 52, 61, 61, 75, 75, 77, 77, 101, 101, 105, 105, 115, 115, 123, 123, 139, 139, 140, 140, 161, 161, 165, 165, 169, 169, 177, 177, 185, 185, 200, 200, 210, 210, 237, 237, 239, 239, 257, 257, 284, 284, 386, 386, 390, 390, 405, 405, 413, 413, 421, 421, 424, 424, 429, 429, 433, 433, 443, 443, 452, 452, 458, 458, 463, 463, 486, 486, 495, 495]}}, "density_of_states": {"bin_width_cm-1": 25, "percent_of_modes": [1, 2, 6, 5, 7, 9, 9, 4, 6, 6, 4, 2, 0, 0, 0, 6, 11, 9, 9, 3], "percent_imaginary": 0.1}, "mean_frequency_cm-1": null, "zero_point_energy_meV_per_atom": null, "vibrational_entropy_J_per_K_mol_atoms": null, "isochoric_heat_capacity_J_per_K_mol_atoms": null}, "structure": {"cell": {"a": 10.988, "b": 6.54, "c": 7.042}, "sites": [["Na", "4c", 0.0745, 0.25, 0.0948], ["P", "4c", 0.1898, 0.25, 0.479], ["P", "4c", 0.3136, 0.25, 0.9336], ["P", "4c", 0.36, 0.25, 0.6329], ["P", "8d", 0.0827, 0.513, 0.5919]], "relaxed_in": "r²SCAN", "starting_structure": "a measured one from the Crystallography Open Database"}, "ground_state": {"method": "r²SCAN", "program": "our DFT code", "energy_above_hull_meV_per_atom": 10, "magnetic_order": "none"}, "notes_on_the_results": {"notes": ["The force constants are from frozen waves at 8 distinct wavevectors, on a superlattice that is at least 13 Å across. One more wave was calculated, where the interpolation was imaginary. One further wave was calculated apart, and the interpolation doesn't use it.", "It isn't settled whether any mode is imaginary. The lowest calculated mode is 14i cm⁻¹ at Γ. That mode's stiffness is within the calculation's noise of zero. It has 84% of its kinetic energy on Na and 16% on P, and moves the atoms mostly along b. Na moves furthest.", "The optical frequencies at Γ are without the shift of the longitudinal modes, which takes none above the highest.", "The sums over the modes don't count as values, since they need every mode to be real, which is in doubt. With every imaginary mode taken as a real one of the same size, the sums over the zone give a mean frequency of 261 cm⁻¹, a zero-point energy of 48.6 meV per atom, and at 298 K an entropy of 26.4 and a heat capacity of 21.3 J/(K·mol of atoms). The lowest gap in the spectrum runs from 284 to 378 cm⁻¹.", "The dispersion's lines are in the reciprocal axes of the conventional cell, and run from Γ up to the wave that doubles the primitive cell. A point with * is interpolated, which is least sure for the lowest branches, and can make a real mode imaginary. At ζ = 0 the longitudinal modes have their shift for that direction. Here the interpolation may well make the lowest modes too soft."]}, "run_times": {"this_property": ["Our DFT code, r²SCAN single point (24 atoms, 64 k-points): 22 s on 4 vCPUs (AMD EPYC).", "Our DFT code, r²SCAN single point, 127 runs: from 8 s (24 atoms, 75 k-points) to 2.1 min (144 atoms, 15 k-points) on 16 vCPUs, summing to 78 min.", "Our DFT code, r²SCAN DFPT permittivity and Born charges with their ground state (24 atoms, 36 k-points, 168-point k-mesh for the density and further k-points of its own for the field's response): 92 s on 16 vCPUs (AMD EPYC).", "phonopy, phonon spectrum and thermal properties from given force constants (24 atoms): 5 s on 4 vCPUs (AMD EPYC).", "phonopy, phonon density of states from given force constants (24 atoms): 2 s on 4 vCPUs (AMD EPYC).", "phonopy, phonon dispersion from given force constants (24 atoms): 2 s on 4 vCPUs (AMD EPYC).", "Together these used 21 vCPU-hours."]}}